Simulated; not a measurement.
{"subject": "Diffusion of Cu as an interstitial along the (11-21) twin boundary of TaN (WC type)", "series": ["Interstitials diffusing along the (11-21) twin boundary of TaN (WC type), in which the moving element changes", "Diffusion of Cu as an interstitial along grain boundaries of TaN (WC type), in which the boundary changes"], "method": "Plane-wave PAW r²SCAN, at a cutoff of 510 eV, with no spin–orbit coupling, zero-point energy, tunnelling or entropy. The periodic cell has 176 sites and one defect, 8.2 Å from its images. Its size is fixed, as are the atoms at its second boundary, 14.7 Å away. The perfect crystal's cell has 128 sites, and meshes that are about as dense. The perfect crystal's lowest form was also relaxed in r²SCAN in a cell of 432 sites. That changes its lowest energy by -0.13 eV in r²SCAN, and the segregation energies count from there. PBEsol and RPBE take r²SCAN's change. The perfect crystal's barriers are still the smaller cell's. A learned potential proposed the defect's forms and the hops between them, some of several atoms at once, within about 4.5 Å of the boundary. An optimiser of ours then relaxed on r²SCAN's forces the forms that might be lowest, and the forms and saddles of the lowest routes, aiming at 0.03 eV/Å, on 6 k-points and with a Gaussian smearing of 0.25 eV. Those runs had no spin. Hops in which atoms pass from site to site in a ring round the cell were left out. Each relaxed hop was traced from end to end, in steps that move no atom by more than about 1 Å, so a short one may have no points but its ends and its top. No frequencies were calculated. Each energy is a single point on 31 k-points, with a search for lower electronic states, extrapolated from a smearing of 0.15 eV. There the program solves a few k-points and interpolates to the rest, and the search's trials take a coarser mesh. The other methods are such single points on r²SCAN's deciding structures, on 31 k-points, scaled to their own volume of TaN: PBEsol (480 eV, lengths × 0.9954) and RPBE (480 eV, lengths × 1.0098). Lengths, charges and moments are r²SCAN's. A route is a chain of hops that carries Cu on without end, at least partly along the named direction, and its migration barrier is its highest point over that defect's lowest form. Each migration barrier counts from the lowest state in its own cell, so where the boundary binds the mover it can have a higher one than the crystal and still carry more.", "known_errors": "In random cases without a gap, a second search, twice as hard and on another potential, changed the easiest direction's value by 0.03 eV on average (2% of the mean value), and by over 0.1 eV in 4 of 32, and the other direction's by 0.02 eV on average (1% of the mean value), and by over 0.1 eV in 3 of 32. In tests, mostly of metals' grain boundaries, a new search in a cell of about twice the area changed the easiest direction's value by 0.15 eV on average (8% of the mean value), and by over 0.1 eV in 7 of 12, and the other direction's by 0.13 eV on average (6% of the mean value), and by over 0.1 eV in 3 of 11. One ordered boundary or interface at 0 K isn't a real one, which is more disordered and has many routes. ", "lab_check": "Too few measurements could be compared to pass or fail our migration barriers in conducting compounds. The mean error of r²SCAN was 1.56 eV for 3 loosely measured activation energies of guests in films of TiN (205% of their size, with all of ours too high). Such measurements disagree widely, and a film may have open gaps between its grains.", "clean_boundary": {"method": "r²SCAN", "crystal": "WC type", "disorientation_deg": 78.97, "energy_J_m2": 2.446, "excess_volume_A": 0.28, "roomiest_hole_radius_A": 1.85, "roomiest_hole_radius_in_the_bulk_A": 1.84, "repeat_in_coincidence_cells": 1, "found_by": "A search of 649 trials on interatomic potentials, ranked by the learned PET-MAD, varied the grains' slide, the boundary's number of atoms and its repeat, at the crystal's composition. r²SCAN relaxed the lowest candidates, and this is the lowest of those that ended soundly, or the simplest that ties with it."}, "doubts": ["Some of these results are doubtful; see the notes after them."], "in_the_perfect_crystal": [{"defect": "Cu as an interstitial", "searched": {"PET-MAD": {"starts": 27, "forms": 5, "paths": 44}, "r²SCAN": {"forms": 2, "paths": 1}}, "forms": [{"form": "A", "Cu": {"neighbours_A": {"N": [1.86, 1.86, 1.86], "Ta": [2.35, 2.36, 2.36, 2.36, 2.36, 2.36]}, "next_atom_beyond_those_A": 3.36, "Voronoi_volume_A3": 8.2, "Bader_charge_e": -0.23}, "over_the_lowest_form_eV": {"r²SCAN": 0.0}}, {"form": "B", "Cu": {"neighbours_A": {"N": [1.79]}, "next_atom_beyond_those_A": 2.33, "Voronoi_volume_A3": 11.1, "Bader_charge_e": -0.64}, "antisites": ["Cu on N"], "atoms_between_sites": ["N"], "host_atoms_well_off_their_sites": 1, "over_the_lowest_form_eV": {"r²SCAN": 2.49}}], "main_hops": [{"hop": 1, "between_forms": ["A", "B"], "atoms_that_move_A": [["N", 1.85], ["Cu", 1.76]], "Cu_at_the_top": {"neighbours_A": {"N": [1.82]}, "next_atom_beyond_those_A": 2.22, "Voronoi_volume_A3": 10.5, "Bader_charge_e": -0.43}, "top_over_its_two_ends_eV": {"r²SCAN": [4.32, 1.83]}, "top_over_the_lowest_form_eV": {"r²SCAN": 4.32}}], "lowest_route_in_any_direction": {"hops_in_a_repeat": 2, "repeat_A": 2.93, "highest_hop": 1, "migration_barrier_eV": {"r²SCAN": 4.32, "PBEsol": 4.2, "RPBE": 3.78}}}], "at_the_boundary": [{"defect": "Cu as an interstitial", "searched": {"PET-MAD": {"starts": 101, "forms": 17, "paths": 769}, "r²SCAN": {"forms": 9, "paths": 10, "further_tops_looked_at": 41}}, "forms": [{"form": "A", "Cu": {"height_A": 0.69, "neighbours_A": {"N": [1.78, 1.78]}, "next_atom_beyond_those_A": 2.43, "Voronoi_volume_A3": 11.2, "Bader_charge_e": 0.12}, "atoms_between_sites": ["Cu", "Ta"], "host_atoms_well_off_their_sites": 1, "over_the_lowest_form_eV": {"r²SCAN": 0.0}}, {"form": "B", "Cu": {"height_A": 0.28, "neighbours_A": {"N": [1.78, 2.05, 2.15]}, "next_atom_beyond_those_A": 2.39, "Voronoi_volume_A3": 10.9, "Bader_charge_e": 0.03}, "atoms_between_sites": ["Cu", "Ta"], "host_atoms_well_off_their_sites": 1, "over_the_lowest_form_eV": {"r²SCAN": 0.27}}, {"form": "C", "Cu": {"height_A": 0.02, "neighbours_A": {"N": [1.93, 1.98, 2.01]}, "next_atom_beyond_those_A": 2.42, "Voronoi_volume_A3": 10.8, "Bader_charge_e": 0.23, "moment_muB": 0.01}, "atoms_between_sites": ["Cu", "Ta"], "host_atoms_well_off_their_sites": 1, "over_the_lowest_form_eV": {"r²SCAN": 0.6}}, {"form": "D", "Cu": {"height_A": 0.08, "neighbours_A": {"N": [1.97, 2.01, 2.02]}, "next_atom_beyond_those_A": 2.43, "Voronoi_volume_A3": 11.3, "Bader_charge_e": 0.28}, "atoms_between_sites": ["Cu", "Ta"], "host_atoms_well_off_their_sites": 1, "over_the_lowest_form_eV": {"r²SCAN": 0.89}}], "main_hops": [{"hop": 1, "between_forms": ["B", "C"], "atoms_that_move_A": [["Cu", 1.67], ["Ta", 1.13], ["Ta", 1.1]], "Cu_at_the_top": {"height_A": 0.24, "neighbours_A": {"N": [1.84, 1.91]}, "next_atom_beyond_those_A": 2.19, "Voronoi_volume_A3": 10.4, "Bader_charge_e": 0.1}, "top_over_its_two_ends_eV": {"r²SCAN": [0.42, 0.09]}, "top_over_the_lowest_form_eV": {"r²SCAN": 0.69}}, {"hop": 2, "between_forms": ["B", "C"], "atoms_that_move_A": [["Ta", 1.08], ["Cu", 0.91], ["Ta", 0.83]], "Cu_at_the_top": {"height_A": 0.23, "neighbours_A": {"N": [1.84, 1.91]}, "next_atom_beyond_those_A": 2.18, "Voronoi_volume_A3": 10.4, "Bader_charge_e": 0.1}, "top_over_its_two_ends_eV": {"r²SCAN": [0.42, 0.09]}, "top_over_the_lowest_form_eV": {"r²SCAN": 0.69}}, {"hop": 3, "between_forms": ["D", "C"], "atoms_that_move_A": [["N", 0.52]], "N_at_the_top": {"height_A": 0.41, "neighbours_A": {"Ta": [1.96, 1.99, 2.0, 2.08]}, "next_atom_beyond_those_A": 2.61, "Voronoi_volume_A3": 10.7, "Bader_charge_e": -1.63}, "top": "Its higher end, as no barrier was found between the two.", "top_over_its_two_ends_eV": {"r²SCAN": [0.0, 0.28]}, "top_over_the_lowest_form_eV": {"r²SCAN": 0.89}}, {"hop": 4, "between_forms": ["D", "D"], "atoms_that_move_A": [["Cu", 3.07], ["Ta", 1.43], ["Ta", 1.43]], "Cu_at_the_top": {"height_A": 1.09, "neighbours_A": {"N": [1.84, 1.96, 2.09]}, "next_atom_beyond_those_A": 2.4, "Voronoi_volume_A3": 9.8, "Bader_charge_e": -0.08, "moment_muB": 0.0}, "top_over_its_two_ends_eV": {"r²SCAN": [1.21, 1.21]}, "top_over_the_lowest_form_eV": {"r²SCAN": 2.1}}, {"hop": 5, "between_forms": ["B", "C"], "atoms_that_move_A": [["Cu", 2.75], ["Ta", 2.02]], "Cu_at_the_top": {"height_A": 1.2, "neighbours_A": {"N": [1.86, 2.25, 2.43], "Ta": [2.21, 2.3, 2.41]}, "next_atom_beyond_those_A": 2.62, "Voronoi_volume_A3": 11.2, "Bader_charge_e": -0.1}, "top_over_its_two_ends_eV": {"r²SCAN": [2.91, 2.58]}, "top_over_the_lowest_form_eV": {"r²SCAN": 3.18}}], "lowest_route_along_[1-100]": {"hops_in_a_repeat": 5, "repeat_A": {"[1-100]": 5.09, "[11-2-6]": 0.0}, "highest_hop": 4, "migration_barrier_eV": {"r²SCAN": 2.1, "PBEsol": 2.26, "RPBE": 2.09}}, "lowest_route_along_[11-2-6]": {"hops_in_a_repeat": 2, "repeat_A": {"[1-100]": 2.54, "[11-2-6]": 3.24}, "highest_hop": 5, "migration_barrier_eV": {"r²SCAN": 3.18, "PBEsol": 3.23, "RPBE": 3.0}}}], "result": {"in the perfect crystal": {"migration_barrier_eV": {"r²SCAN": 4.32, "PBEsol": 4.2, "RPBE": 3.78}}, "along [1-100]": {"migration_barrier_eV": {"r²SCAN": 2.1, "PBEsol": 2.26, "RPBE": 2.09}}, "along [11-2-6]": {"migration_barrier_eV": {"r²SCAN": 3.18, "PBEsol": 3.23, "RPBE": 3.0}}, "segregation_energy_eV_negative_if_bound": {"r²SCAN": -3.64, "PBEsol": -3.69, "RPBE": -3.77}, "easiest_top_over_the_lowest_state_in_the_perfect_crystal_eV": {"r²SCAN": -1.54, "PBEsol": -1.43, "RPBE": -1.68}, "easiest_direction_less_the_perfect_crystal_eV": {"r²SCAN": -2.22, "PBEsol": -1.94, "RPBE": -1.69}, "agreement": "The methods agree on the sign. In r²SCAN, PBEsol and RPBE the migration barrier is lower along the boundary. They span 0.53 eV, or 24% of the largest.", "with_the_segregation_energy_counted": {"about": "That difference plus the segregation energy is the change in the activation energy of the flux that this defect carries, while it's dilute and in equilibrium with the perfect crystal. A strongly bound one soon fills its sites, and then gains less. Another defect may carry more.", "easiest_direction_less_the_perfect_crystal_eV": {"r²SCAN": -5.86, "PBEsol": -5.63, "RPBE": -5.46}, "agreement": "The methods agree on the sign. In r²SCAN, PBEsol and RPBE that flux has a lower activation energy along the boundary. They span 0.40 eV, or 7% of the largest."}, "log10_rates": {"about": "The common logarithm of (kT/h) exp(−E/kT), per second, with that migration barrier as E. The prefactor is assumed, and entropies and correlation are left out, so it may be off by a few powers of ten. It's for a defect that is already there.", "at_100_C": {"easiest direction": {"r²SCAN": -15.5, "PBEsol": -17.6, "RPBE": -15.3, "spread": 2.3}, "perfect crystal": {"r²SCAN": -45.5, "PBEsol": -43.8, "RPBE": -38.2, "spread": 7.3}}, "at_400_C": {"easiest direction": {"r²SCAN": -2.6, "PBEsol": -3.8, "RPBE": -2.5, "spread": 1.3}, "perfect crystal": {"r²SCAN": -19.2, "PBEsol": -18.3, "RPBE": -15.2, "spread": 4.0}}}}, "structures": {"of": "Cu as an interstitial, at the boundary, relaxed in r²SCAN", "cell_A": [[5.0862, 6.4738, 0.0], [-5.0862, 6.4738, 0.0], [0.0, 0.0, 29.3503]], "boundary_at_z_A": 14.68, "symbols": "N Ta N N Ta N Ta N N Ta N Ta N N Ta N Ta N N Ta Ta N Ta N Ta N Ta N Ta N Ta N Ta N Ta N Ta N Ta N Ta N Ta N Ta N Ta N Ta N Ta N Ta N Ta N Ta N Ta Ta N Ta N Ta N Ta N Ta N Ta N Ta N Ta N Ta N Ta N Ta N Ta N Ta N Ta N Ta N Ta N Ta N Ta N Ta N Ta Ta N Ta N Ta N Ta N Ta N Ta N Ta N Ta N Ta N Ta N Ta N Ta N Ta N Ta N Ta N Ta N Ta N Ta N Ta N Ta Ta N Ta N Ta N Ta N Ta N Ta N Ta N Ta N Ta N Ta N Ta N Ta N Ta N Ta N Ta N Ta N Ta N Ta N Ta N Ta Cu", "lowest_form_A": [[0.0, 4.42, 0.0], [1.46, 3.14, 0.83], [-0.19, 1.8, 1.52], [0.19, 1.8, 27.83], [-1.46, 3.14, 28.52], [-2.54, 7.65, 0.0], [-1.08, 6.38, 0.83], [-2.73, 5.04, 1.52], [-2.36, 5.04, 27.83], [-4.0, 6.38, 28.52], [2.54, 7.65, 0.0], [4.0, 6.38, 0.83], [2.36, 5.04, 1.52], [2.73, 5.04, 27.83], [1.08, 6.38, 28.52], [-0.0, 10.89, 0.0], [1.46, 9.62, 0.83], [-0.19, 8.28, 1.52], [0.19, 8.28, 27.83], [-1.46, 9.62, 28.52], [-1.03, 3.8, 2.07], [-0.19, 5.75, 2.73], [1.52, 4.47, 3.4], [-0.19, 3.18, 4.05], [-1.03, 5.13, 4.69], [-0.19, 0.6, 5.35], [-1.04, 2.55, 6.0], [-0.19, 4.5, 6.65], [1.5, 3.22, 7.29], [-0.2, 1.93, 7.95], [-1.04, 3.88, 8.6], [-0.19, 5.83, 9.25], [-1.05, 1.31, 9.91], [-0.21, 3.25, 10.55], [1.48, 1.95, 11.16], [-0.21, 0.7, 11.85], [-1.08, 2.64, 12.57], [-0.2, 4.62, 13.06], [1.43, 3.14, 13.69], [-0.02, 2.01, 14.66], [-1.49, 3.28, 15.56], [-0.02, 4.46, 16.43], [1.03, 2.66, 16.82], [0.22, 0.73, 17.47], [-1.47, 2.02, 18.19], [0.21, 3.3, 18.82], [1.06, 1.36, 19.45], [0.2, 5.88, 20.09], [1.05, 3.93, 20.75], [0.2, 1.97, 21.4], [-1.5, 3.26, 22.05], [0.19, 4.54, 22.7], [1.04, 2.59, 23.35], [0.19, 0.63, 24.0], [1.03, 5.15, 24.66], [0.19, 3.2, 25.3], [-1.52, 4.49, 25.95], [0.19, 5.76, 26.62], [1.03, 3.8, 27.28], [-3.58, 7.03, 2.07], [-2.73, 8.99, 2.73], [-1.03, 7.71, 3.4], [-2.73, 6.41, 4.05], [-3.58, 8.36, 4.69], [-2.73, 3.84, 5.35], [-3.58, 5.79, 6.0], [-2.73, 7.74, 6.64], [-1.04, 6.45, 7.3], [-2.74, 5.16, 7.95], [-3.59, 7.11, 8.59], [-2.74, 9.07, 9.24], [-3.59, 4.54, 9.9], [-2.74, 6.48, 10.53], [-1.04, 5.19, 11.2], [-2.75, 3.92, 11.89], [-3.58, 5.88, 12.51], [-2.72, 7.82, 13.03], [-1.08, 6.51, 13.76], [-2.5, 5.27, 14.72], [-3.97, 6.54, 15.53], [-2.34, 7.93, 16.21], [-1.45, 5.96, 16.77], [-2.32, 4.03, 17.51], [-4.02, 5.28, 18.15], [-2.33, 6.56, 18.78], [-1.49, 4.61, 19.45], [-2.35, 9.12, 20.1], [-1.5, 7.16, 20.75], [-2.35, 5.21, 21.4], [-4.04, 6.49, 22.05], [-2.35, 7.78, 22.7], [-1.5, 5.82, 23.35], [-2.36, 3.87, 24.0], [-1.51, 8.39, 24.66], [-2.36, 6.43, 25.3], [-4.06, 7.72, 25.95], [-2.35, 9.0, 26.62], [-1.51, 7.04, 27.28], [1.51, 7.03, 2.07], [2.35, 8.99, 2.73], [4.06, 7.71, 3.4], [2.36, 6.41, 4.05], [1.51, 8.36, 4.69], [2.36, 3.84, 5.35], [1.51, 5.79, 6.0], [2.35, 7.74, 6.65], [4.04, 6.45, 7.3], [2.35, 5.16, 7.95], [1.5, 7.12, 8.61], [2.34, 9.06, 9.26], [1.5, 4.54, 9.9], [2.34, 6.5, 10.57], [4.04, 5.21, 11.19], [2.32, 3.93, 11.86], [1.48, 5.86, 12.56], [2.29, 7.84, 13.25], [4.11, 6.5, 13.8], [2.98, 5.27, 14.8], [1.19, 7.39, 15.18], [2.81, 7.97, 16.34], [3.61, 5.93, 16.79], [2.76, 3.98, 17.49], [1.02, 5.27, 18.11], [2.74, 6.54, 18.79], [3.58, 4.6, 19.44], [2.74, 9.12, 20.11], [3.59, 7.16, 20.76], [2.74, 5.21, 21.4], [1.04, 6.49, 22.05], [2.73, 7.78, 22.71], [3.58, 5.82, 23.35], [2.73, 3.87, 24.0], [3.58, 8.39, 24.66], [2.73, 6.43, 25.3], [1.03, 7.72, 25.95], [2.73, 9.0, 26.62], [3.58, 7.04, 27.28], [-1.03, 10.27, 2.07], [-0.19, 12.22, 2.73], [1.51, 10.95, 3.4], [-0.19, 9.65, 4.05], [-1.03, 11.6, 4.69], [-0.19, 7.07, 5.35], [-1.04, 9.03, 6.0], [-0.19, 10.98, 6.64], [1.5, 9.69, 7.3], [-0.19, 8.4, 7.95], [-1.04, 10.35, 8.59], [-0.2, 12.31, 9.24], [-1.04, 7.77, 9.89], [-0.2, 9.73, 10.54], [1.5, 8.44, 11.23], [-0.2, 7.14, 11.84], [-1.08, 9.12, 12.47], [-0.18, 11.12, 13.03], [1.39, 9.86, 13.83], [-0.24, 8.53, 14.25], [-1.41, 9.75, 15.5], [0.23, 11.14, 16.25], [1.11, 9.24, 16.97], [0.22, 7.26, 17.47], [-1.49, 8.5, 18.13], [0.18, 9.8, 18.84], [1.04, 7.83, 19.45], [0.2, 12.36, 20.1], [1.04, 10.4, 20.76], [0.19, 8.45, 21.4], [-1.5, 9.73, 22.05], [0.19, 11.02, 22.7], [1.04, 9.06, 23.36], [0.19, 7.1, 24.0], [1.03, 11.63, 24.66], [0.19, 9.67, 25.3], [-1.52, 10.96, 25.95], [0.19, 12.24, 26.62], [1.03, 10.28, 27.28], [1.31, 4.97, 15.36]], "top_of_the_easiest_route_A": [[0.0, 4.42, 0.0], [1.46, 3.14, 0.83], [-0.19, 1.8, 1.52], [0.19, 1.8, 27.83], [-1.46, 3.14, 28.52], [-2.54, 7.65, 0.0], [-1.08, 6.38, 0.83], [-2.73, 5.04, 1.52], [-2.36, 5.04, 27.83], [-4.0, 6.38, 28.52], [2.54, 7.65, 0.0], [4.0, 6.38, 0.83], [2.36, 5.04, 1.52], [2.73, 5.04, 27.83], [1.08, 6.38, 28.52], [0.0, 10.89, 0.0], [1.46, 9.62, 0.83], [-0.19, 8.28, 1.52], [0.19, 8.28, 27.83], [-1.46, 9.62, 28.52], [-1.03, 3.8, 2.06], [-0.18, 5.75, 2.73], [1.53, 4.47, 3.4], [-0.17, 3.18, 4.04], [-1.01, 5.13, 4.69], [-0.16, 0.6, 5.34], [-1.0, 2.56, 5.99], [-0.15, 4.51, 6.64], [1.54, 3.22, 7.29], [-0.15, 1.93, 7.94], [-0.99, 3.88, 8.59], [-0.14, 5.84, 9.25], [-0.99, 1.31, 9.89], [-0.14, 3.26, 10.55], [1.56, 1.98, 11.2], [-0.12, 0.65, 11.76], [-1.08, 2.66, 12.5], [-0.14, 4.68, 13.11], [1.52, 3.4, 13.84], [0.15, 2.31, 14.97], [-1.48, 3.37, 15.57], [0.12, 4.72, 16.32], [1.0, 2.72, 16.86], [0.14, 0.73, 17.51], [-1.56, 2.02, 18.15], [0.14, 3.31, 18.82], [0.99, 1.35, 19.46], [0.14, 5.88, 20.11], [0.99, 3.92, 20.76], [0.15, 1.96, 21.41], [-1.54, 3.25, 22.06], [0.15, 4.54, 22.71], [1.0, 2.58, 23.36], [0.16, 0.62, 24.01], [1.01, 5.15, 24.66], [0.17, 3.19, 25.31], [-1.53, 4.49, 25.96], [0.18, 5.76, 26.62], [1.03, 3.8, 27.29], [-3.57, 7.04, 2.06], [-2.72, 8.99, 2.73], [-1.01, 7.71, 3.39], [-2.71, 6.42, 4.04], [-3.55, 8.37, 4.69], [-2.7, 3.84, 5.34], [-3.55, 5.8, 5.99], [-2.7, 7.74, 6.64], [-1.0, 6.46, 7.29], [-2.69, 5.17, 7.94], [-3.53, 7.12, 8.59], [-2.69, 9.07, 9.25], [-3.52, 4.54, 9.87], [-2.68, 6.5, 10.54], [-0.96, 5.21, 11.2], [-2.66, 3.91, 11.83], [-3.44, 5.82, 12.46], [-2.65, 7.89, 13.1], [-1.05, 6.51, 13.83], [-2.51, 5.29, 14.73], [-4.02, 6.56, 15.66], [-2.42, 7.9, 16.31], [-1.55, 5.93, 16.84], [-2.4, 3.97, 17.48], [-4.11, 5.24, 18.15], [-2.4, 6.54, 18.81], [-1.56, 4.59, 19.46], [-2.4, 9.11, 20.11], [-1.55, 7.16, 20.76], [-2.4, 5.2, 21.41], [-4.09, 6.49, 22.06], [-2.39, 7.77, 22.71], [-1.54, 5.82, 23.36], [-2.38, 3.86, 24.01], [-1.53, 8.38, 24.66], [-2.38, 6.43, 25.31], [-4.07, 7.72, 25.96], [-2.37, 9.0, 26.62], [-1.52, 7.04, 27.29], [1.52, 7.04, 2.06], [2.37, 8.99, 2.73], [4.07, 7.71, 3.4], [2.38, 6.42, 4.04], [1.53, 8.37, 4.69], [2.38, 3.84, 5.34], [1.54, 5.8, 5.99], [2.39, 7.74, 6.64], [4.09, 6.46, 7.29], [2.4, 5.17, 7.94], [1.55, 7.12, 8.59], [2.4, 9.07, 9.23], [1.56, 4.55, 9.9], [2.4, 6.5, 10.55], [4.12, 5.2, 11.16], [2.39, 3.95, 11.85], [1.56, 5.92, 12.55], [2.35, 7.9, 13.08], [4.05, 5.72, 13.94], [2.36, 5.22, 14.85], [1.02, 6.58, 15.59], [2.68, 7.95, 16.26], [3.51, 5.94, 16.84], [2.69, 3.98, 17.5], [0.98, 5.26, 18.17], [2.68, 6.55, 18.81], [3.53, 4.59, 19.46], [2.68, 9.11, 20.11], [3.54, 7.16, 20.76], [2.69, 5.2, 21.41], [1.0, 6.49, 22.06], [2.7, 7.77, 22.71], [3.55, 5.82, 23.36], [2.7, 3.86, 24.01], [3.55, 8.38, 24.66], [2.71, 6.43, 25.31], [1.01, 7.72, 25.96], [2.72, 9.0, 26.62], [3.57, 7.04, 27.29], [-1.03, 10.27, 2.06], [-0.18, 12.23, 2.73], [1.53, 10.95, 3.39], [-0.17, 9.65, 4.04], [-1.01, 11.6, 4.69], [-0.16, 7.08, 5.34], [-1.0, 9.03, 5.99], [-0.15, 10.98, 6.64], [1.55, 9.69, 7.29], [-0.15, 8.4, 7.94], [-1.0, 10.35, 8.59], [-0.14, 12.31, 9.23], [-0.99, 7.78, 9.9], [-0.15, 9.72, 10.53], [1.54, 8.44, 11.2], [-0.16, 7.18, 11.88], [-0.98, 9.12, 12.55], [0.07, 10.96, 12.92], [1.51, 9.68, 13.82], [-0.01, 8.52, 14.7], [-1.52, 9.75, 15.6], [0.08, 11.18, 16.18], [0.99, 9.17, 16.8], [0.15, 7.22, 17.49], [-1.55, 8.48, 18.17], [0.14, 9.78, 18.8], [0.99, 7.83, 19.45], [0.14, 12.35, 20.11], [1.0, 10.39, 20.76], [0.15, 8.44, 21.41], [-1.54, 9.72, 22.06], [0.15, 11.01, 22.71], [1.0, 9.06, 23.36], [0.16, 7.1, 24.01], [1.01, 11.62, 24.66], [0.17, 9.67, 25.31], [-1.53, 10.96, 25.96], [0.18, 12.24, 26.62], [1.03, 10.28, 27.29], [0.42, 1.12, 13.59]]}, "notes_on_the_results": {"doubts": ["For Cu as an interstitial, at the boundary: its lowest form also has Ta of the clean cell over 0.7 Å from any site, as when the guest pushes an atom aside or takes its place. Its routes don't pass that form, so its barriers assume equilibrium between the forms, and leaving it may take more.", "For Cu as an interstitial, in the perfect crystal: its route in any direction passes a form with an atom on another element's site, and such routes weren't sought systematically."]}, "run_times": ["search for forms and paths on the learned potential PET-MAD, 2 runs (177 atoms): 72 to 5,576 s each on 16 vCPUs (AMD EPYC).", "r²SCAN relaxations of forms, paths and saddles in the DFT code, in which at least one calculation stopped for want of memory, 53 runs: 412 to 1,444 s each on 8 vCPUs (AMD EPYC, AMD EPYC 9755, Intel Xeon, Intel Xeon 6975P-C).", "r²SCAN relaxations of forms, paths and saddles in the DFT code, 53 runs (177 atoms): 274 to 15,628 s each on 16 vCPUs (AMD EPYC, AMD EPYC 9755, Intel Xeon, Intel Xeon 6975P-C, Intel Xeon Platinum 8175M, Intel Xeon Platinum 8375C, Intel Xeon Platinum 8488C).", "search for forms and paths on the learned potential PET-MAD, 22 runs (129 to 177 atoms): 2 to 3,821 s each on 8 vCPUs (AMD EPYC, AMD EPYC 9755, Intel Xeon).", "r²SCAN relaxations of forms, paths and saddles in the DFT code (177 atoms): 13,051 s on 32 vCPUs (AMD EPYC).", "r²SCAN relaxations of forms, paths and saddles in the DFT code, 4 runs (129 to 177 atoms): 725 to 2,140 s each on 8 vCPUs (AMD EPYC, AMD EPYC 9755, Intel Xeon).", "r²SCAN single point, with a search for lower electronic states, in the DFT code, 11 runs (129 to 433 atoms): 50 to 128 s each on one H100.", "PBEsol stresses of the perfect crystal, for its lattice, in the DFT code (2 atoms): 7 s on 16 vCPUs (AMD EPYC).", "PBEsol single point, with a search for lower electronic states, in the DFT code, 5 runs (129 to 177 atoms): 27 to 40 s each on one H100.", "RPBE stresses of the perfect crystal, for its lattice, in the DFT code (2 atoms): 10 s on 16 vCPUs (AMD EPYC).", "RPBE single point, with a search for lower electronic states, in the DFT code, 5 runs (129 to 177 atoms): 25 to 44 s each on one H100.", "r²SCAN single point, with a search for lower electronic states, in the DFT code, 5 runs (128 to 176 atoms): 491 to 1,154 s each on 16 vCPUs (AMD EPYC, Intel Xeon).", "PBEsol single point, with a search for lower electronic states, in the DFT code, 2 runs (128 to 176 atoms): 308 to 2,085 s each on 16 vCPUs (AMD EPYC, AMD EPYC 9755).", "RPBE single point, with a search for lower electronic states, in the DFT code, 2 runs (128 to 176 atoms): 261 to 969 s each on 16 vCPUs (AMD EPYC, Intel Xeon 6975P-C).", "r²SCAN relaxation (129 atoms): 352 s on 8 vCPUs (Intel Xeon).", "r²SCAN relaxation (433 atoms): 31 s on one H100."]}